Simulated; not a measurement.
{"fragment": "CH2C(C)C(C)CH2", "formula": "C6H4", "face": "Ru(0001)", "about": "Part of a network of reactions for the thermal atomic layer deposition of Ru on itself. The slab was cut from the crystal at rev-vdW-DF2's lattice (a = 2.711, c = 4.276 Å), and is 6.4 Å thick, with its lowest 50% of atoms held. In rev-vdW-DF2's tests of this slab with Cl, CO and an adatom, a finer k-mesh than the energies' moved an energy of adsorption by up to 0.01 eV (0.5%), a wider cell (where the site was the same) by 0.01 eV (0.6%), and more held layers by 0.07 eV (3.3%), where the percentages are of those energies' mean size.", "method": "Plane-wave PAW DFT. rev-vdW-DF2 made the structures and vibrations, from starts that learned potentials proposed, and r²SCAN+rVV10, optB88-vdW and RPBE are single points on those structures. optB88-vdW is close kin to rev-vdW-DF2, so their agreement shows little, and RPBE has no dispersion, so it binds large fragments too weakly. A star marks what is adsorbed. Each fragment is alone in its cell on a clean face, where a film that grows is crowded and rough. Energies are electronic, with no zero-point energy unless they say so. The slab is Ru64, with its lowest 32 atoms held, in a cell of 1.02 nm² by 22.5 Å, with a dipole correction. Its k-mesh is 2×2 shifted for structures and 3×3 shifted for energies, which are extrapolated from a Gaussian smearing of 0.2 eV. Each energy had a search for lower electronic states. rev-vdW-DF2's also tested for a magnet, and the other methods have spin only where it found one. Free molecules and solids were relaxed in rev-vdW-DF2 too, in cells and meshes of their own, and each method has one cutoff for them and the slab. Atoms count as bonded within 1.22 times the sum of their covalent radii plus 0.1 Å, and hollows of different stacking aren't told apart. Wavenumbers are with the slab held still, so by the reduced mass the stretch of a bond to one of its atoms is too low, by up to about half where that atom is much the lighter.", "search": "The learned potential PET-MAD relaxed 112 starts, which were made by docking it at random sites. It then tried 96 changes to the lowest. Another learned potential relaxed 144 more starts. DFT relaxed 2 of the proposed structures.", "known_errors": ["Against 9 binding energies of H, O and small molecules on Ru, Rh and Ir, derived from measurements, the mean absolute error was 0.33 eV (29% of the mean size) in rev-vdW-DF2, 0.49 (43%) in r²SCAN+rVV10, 0.33 (29%) in optB88-vdW and 0.29 (25%) in RPBE. In rev-vdW-DF2, all of them were too strong. RPBE's error is mostly that of NH₃ and two alkanes, which it binds too weakly or not at all. In rev-vdW-DF2, 7 differences between them of over 0.2 eV (0.61 on average) were 25% off, and 100% had the right sign. So rev-vdW-DF2 missed our pass mark (0.2 eV and 25%, with differences under 50% off and 85% right in sign). Trends between faces are barely tested. No measured case had a halogen, a precursor or a large ligand, or was on Mo or a compound.", "A random 75 early fragments were searched again, about three times as hard and from another seed. In rev-vdW-DF2 that found a state over 0.1 eV lower (3% of a mean formation energy) in 6 of them, by at most 0.8 eV. The larger ones among them had had about 50 to 65 starts on PET-MAD, where later ones have 112."], "first_starts_that_became_something_else_on_PET-MAD": {"cyclo[C(C)C(C)CH2CH2]*": 2, "cyclo[C(C(C)(CH2))CCH2]*": 2, "CH2C(C)CCCH2*": 2, "CH2C(C)CH2CC*": 2, "others": 2}, "formation_energy_eV": {"reaction": "6 CH4(g) → CH2C(C)C(C)CH2* + 10 H2(g)", "rev-vdW-DF2": 5.29, "r²SCAN+rVV10": 5.85, "optB88-vdW": 5.5, "RPBE": 7.51, "range": "2.22 eV, 37% of their mean size (0.56 eV without RPBE)", "signs": "agree"}, "in_rev-vdW-DF2": {"bonded": "C to 3 Ru (×2); C to 1 Ru (×4)", "bonds_to_the_slab_Å": {"C1–Ru(s)": [1.99, 2.0, 2.13], "C2–Ru(s)": [2.19], "C3–Ru(s)": [2.28], "C6–Ru(s)": [2.19], "C7–Ru(s)": [1.99, 2.0, 2.12], "C8–Ru(s)": [2.28]}, "own_bonds_Å": {"C1–C2": 1.45, "C2–C3": 1.42, "C2–C6": 1.5, "C6–C7": 1.45, "C6–C8": 1.42}, "bader_charge_e": -1.11, "bader_charges_e": {"C1": -0.48, "C2": -0.05, "C3": -0.13, "C6": -0.05, "C7": -0.48, "C8": -0.13}, "work_function_eV": {"clean": 5.3, "with_it": 4.73}, "d_band_centre_of_the_bonded_atoms_when_clean_eV": -1.46, "largest_move_of_a_slab_atom_Å": 0.19, "wavenumbers_cm-1": "142 208 252 302 314 345 426 485 525 573 590 624 668 706 720 780 872 877 982 983 1158 1219 1302 1312 1424 1442 3031 3034 3115 3117", "poses_and_their_eV_above_it_on_the_structures_mesh": [["C to 3 Ru (×2); C to 1 Ru (×4)", 0.0], ["C to 3 Ru (×2); C to 1 Ru (×4)", 0.49]], "structure_Å": "C1 0.00 0.00 1.30; C2 0.56 1.06 2.12; C3 -0.25 2.20 2.37; H4 -1.30 2.04 2.63; H5 0.20 3.11 2.78; C6 2.06 1.07 2.12; C7 2.62 0.00 1.30; C8 2.87 2.20 2.37; H9 3.92 2.05 2.63; H10 2.42 3.11 2.78; Ru(s) -1.44 -0.70 0.11; Ru(s) 1.31 -0.78 0.02; Ru(s) -0.06 1.78 0.14; Ru(s) 2.68 1.78 0.14; Ru(s) 4.06 -0.69 0.10"}, "run_times": ["a search for a fragment's poses with the learned potential PET-MAD (74 atoms): 334 s on 16 vCPUs (AMD EPYC).", "relaxations with a learned potential, and not DFT (74 atoms): 23 s on one shared H100.", "rev-vdW-DF2 relaxation of a slab, 3 runs (64 to 74 atoms): 29 to 62 s each on 16 vCPUs (AMD EPYC).", "rev-vdW-DF2 single point on a slab, with a search for lower electronic states, 3 runs (64 to 74 atoms): 16 to 310 s each on 16 vCPUs (AMD EPYC).", "r²SCAN+rVV10 single point on a slab, with a search for lower electronic states, 2 runs (64 to 74 atoms): 127 to 130 s each on 16 vCPUs (AMD EPYC).", "optB88-vdW single point on a slab, with a search for lower electronic states, 2 runs (64 to 74 atoms): 32 to 43 s each on 16 vCPUs (AMD EPYC).", "RPBE single point on a slab, with a search for lower electronic states, 2 runs (64 to 74 atoms): 24 to 42 s each on 16 vCPUs (AMD EPYC).", "rev-vdW-DF2 force constants of an adsorbate by finite differences in the DFT code, 2 runs (74 atoms): 329 to 393 s each on 16 vCPUs (AMD EPYC)."]}